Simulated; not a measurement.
{"material": "amorphous Ti₀.₆Be₀.₄O₁.₆ on monolayer WS₂", "family": "amorphous insulators on monolayer channels", "design": {"channel": "WS2", "host": "Ti", "guest": "Be", "share": 0.4, "nitrogen": 0}, "what": "one periodic stack of amorphous Ti₀.₆Be₀.₄O₁.₆ and monolayer WS₂, with two interfaces", "formula": "Be20Ti30W12H8O84S24", "method": "A stack is periodic, with one perfect trigonal prismatic sheet of 12 formula units between the two faces of a film of the insulator. The film was melted and quenched alone by the learned potential PET-MAD, with every mass set to 25 u, and four hydrogens on each face, which extra anions balance (two H₂O in an oxide). Restraints kept it within 21 Å, the anions apart, and each hydrogen on an anion near its face. That potential, with D3's dispersion, laid the sheet on the film and set the stack's height. Then r²SCAN+rVV10 relaxed its atoms for up to about eight steps at Γ, and r²SCAN at one other k-point lined up the sheet and the film's middle by the potentials at their atoms. The insulator's edges are medians over 6 cells of the glass alone, which PET-MAD quenched and r²SCAN relaxed. They are from PBE0 with 1/ε∞ of exact exchange, in one snapshot of PET-MAD's zero-point and 300 K vibrations. The sheet is cut from the 2H crystal, as r²SCAN+rVV10 relaxes that. Its edges are the free sheet's in HSE06, each moved as spin–orbit coupling moves r²SCAN's. The code is our DFT code, but for the crystal, the spin–orbit shifts and the glass's ε∞, which are VASP's.", "check_against_measurements": {"summary": "This method failed its check, against 20 barriers for holes by photoemission on MoS₂ and WS₂ of one or more layers. A change of insulator was 1.31 eV off (root mean square), where 0.5 was allowed and predicting no change gives 1.28. The values were 1.0 eV off, and the worst, one each of TiO₂ and ZnO, 2.5 eV. Three changes of channel on silica were 0.95 eV off, against 0.57. Six conduction edges by internal photoemission were from 0.4 eV too low to 1.4 eV too high. These figures are from before hydrogen was tethered to the anions in the melt. The channel's gap, which the barrier for electrons subtracts, is unchecked, as are the density, the permittivity and the bonds.", "properties": {}}, "caveats": ["The barriers rest on the dipoles of the film's faces, which the potential and the assumed amount of hydrogen set, and the standard errors leave that out. The potential feels no long-range field, and nothing keeps a film unpolarised. So a stack's barriers are for the film's middle, between faces whose own can differ by 2 eV. An insulator that is grown on a sheet may meet it quite differently, and its screening of the sheet's gap isn't included.", "A stack has a gap if r²SCAN gives it over 0.3 eV at its one k-point. The others are averaged in, and the mean is unsound if they are the majority.", "By our own rule, a cell is partly crystallised if its cations' strongest Bragg peak is over half a perfect crystal's. Glassy ones have 0.15 to 0.4 of it, and some lie between.", "The hybrid's gaps of these glasses can miss those of real films by about 2 eV either way. Silica's is 9.9 eV against a measured 8.9 (Afanas'ev and Stesmans, 2000).", "The quick quench leaves defects in some films, such as molecules of water, or silicon with under four anions."], "this_stack": {"electron_barrier_ev": 0.987, "hole_barrier_ev": 1.976, "r2scan_gap_at_one_k_point_ev": 1.994}, "mean_of_all_stacks": {"electron_barrier_ev": 0.59, "hole_barrier_ev": 2.372, "percent_with_a_gap": 100.0}, "partly_crystallised": false, "strongest_bragg_peak_of_the_cations": 0.203, "closest_pair_across_without_hydrogen": {"atoms": "S–O", "angstrom": 2.92}, "hydrogens_on_no_anion": 0, "oxygens_with_two_or_more_hydrogens": 1, "quench_ps": 15.0, "structure_from_learned_potential": {"lattice_angstrom": [[10.97, 0.0, 0.0], [-5.485, 9.5, 0.0], [0.0, 0.0, 23.971]], "sites_fractional": [["W", 0.1589, 0.6798, 0.0632], ["S", 0.8254, 0.3456, 0.9976], ["S", 0.8243, 0.3472, 0.1283], ["W", 0.3259, 0.0132, 0.0636], ["S", 0.9929, 0.6801, 0.9976], ["S", 0.9908, 0.6799, 0.1274], ["W", 0.1558, 0.1765, 0.0639], ["S", 0.826, 0.8465, 0.9972], ["S", 0.8244, 0.8456, 0.1278], ["W", 0.3249, 0.5154, 0.0632], ["S", 0.9924, 0.1799, 0.9982], ["S", 0.9905, 0.1792, 0.1287], ["W", 0.492, 0.8461, 0.0631], ["S", 0.1585, 0.5129, 0.998], ["S", 0.1583, 0.5134, 0.1288], ["W", 0.4945, 0.3463, 0.0629], ["S", 0.1595, 0.0133, 0.9982], ["S", 0.1587, 0.0125, 0.129], ["W", 0.6588, 0.6797, 0.0621], ["S", 0.3226, 0.3437, 0.0005], ["S", 0.3264, 0.3478, 0.1264], ["W", 0.8251, 0.0124, 0.0629], ["S", 0.4909, 0.6794, 0.9976], ["S", 0.4932, 0.68, 0.1281], ["W", 0.659, 0.1798, 0.0633], ["S", 0.3256, 0.8466, 0.998], ["S", 0.326, 0.8466, 0.1286], ["W", 0.825, 0.5128, 0.0624], ["S", 0.4926, 0.1793, 0.9979], ["S", 0.4935, 0.1811, 0.1286], ["W", 0.9922, 0.8467, 0.063], ["S", 0.6582, 0.5125, 0.997], ["S", 0.6592, 0.5145, 0.127], ["W", 0.9915, 0.3467, 0.0634], ["S", 0.6587, 0.0132, 0.9978], ["S", 0.6589, 0.0128, 0.1281], ["O", 0.3486, 0.4511, 0.7806], ["O", 0.707, 0.4514, 0.4293], ["O", 0.7757, 0.9052, 0.6986], ["Ti", 0.0199, 0.0236, 0.4502], ["Ti", 0.682, 0.7643, 0.7605], ["Ti", 0.2446, 0.7951, 0.6271], ["O", 0.6868, 0.3725, 0.7266], ["O", 0.5954, 0.226, 0.628], ["O", 0.0927, 0.821, 0.5986], ["O", 0.0526, 0.4497, 0.493], ["O", 0.244, 0.6337, 0.4441], ["O", 0.3689, 0.8233, 0.6895], ["Be", 0.2126, 0.2696, 0.2926], ["Ti", 0.4387, 0.7323, 0.4391], ["Ti", 0.9272, 0.6538, 0.6331], ["O", 0.7129, 0.5063, 0.6428], ["O", 0.3449, 0.7648, 0.837], ["Be", 0.5631, 0.3179, 0.4502], ["Be", 0.2886, 0.8966, 0.4023], ["O", 0.6715, 0.1646, 0.2382], ["Ti", 0.0389, 0.9612, 0.5888], ["Ti", 0.9535, 0.3659, 0.8159], ["Ti", 0.2625, 0.0564, 0.2996], ["O", 0.4695, 0.1904, 0.2944], ["O", 0.098, 0.6484, 0.6621], ["Ti", 0.2251, 0.5399, 0.5305], ["Ti", 0.266, 0.3349, 0.723], ["Be", 0.9403, 0.3991, 0.5928], ["O", 0.9876, 0.2134, 0.8138], ["O", 0.6846, 0.6778, 0.3482], ["O", 0.9933, 0.9298, 0.5167], ["O", 0.0804, 0.5104, 0.8549], ["Ti", 0.7249, 0.0877, 0.2901], ["Ti", 0.9512, 0.2424, 0.3804], ["Be", 0.6089, 0.702, 0.5329], ["Be", 0.1885, 0.6444, 0.8255], ["O", 0.5382, 0.1809, 0.4191], ["O", 0.1572, 0.8717, 0.2758], ["O", 0.7157, 0.8715, 0.5392], ["O", 0.2341, 0.665, 0.317], ["O", 0.9232, 0.8477, 0.407], ["O", 0.0254, 0.4838, 0.3792], ["Ti", 0.9659, 0.0786, 0.7274], ["Ti", 0.22, 0.5123, 0.3597], ["O", 0.6531, 0.0622, 0.502], ["O", 0.5522, 0.0666, 0.753], ["O", 0.5175, 0.3241, 0.8181], ["O", 0.8722, 0.3763, 0.6526], ["Be", 0.5422, 0.4248, 0.5278], ["O", 0.4547, 0.3528, 0.4749], ["Ti", 0.804, 0.5385, 0.5044], ["O", 0.2069, 0.1279, 0.5859], ["O", 0.7972, 0.6782, 0.2433], ["O", 0.644, 0.6607, 0.8246], ["O", 0.8047, 0.2514, 0.4138], ["O", 0.1576, 0.1269, 0.3214], ["O", 0.1334, 0.7879, 0.3883], ["Ti", 0.768, 0.8677, 0.3678], ["O", 0.3162, 0.2662, 0.2459], ["Be", 0.4754, 0.3363, 0.272], ["O", 0.6229, 0.4034, 0.2394], ["Ti", 0.2299, 0.0557, 0.7137], ["Be", 0.6353, 0.2748, 0.2646], ["Be", 0.9688, 0.7308, 0.4034], ["O", 0.4281, 0.476, 0.8934], ["Ti", 0.8278, 0.0845, 0.5371], ["O", 0.8304, 0.2411, 0.5646], ["O", 0.9987, 0.5717, 0.247], ["O", 0.4154, 0.5994, 0.3807], ["O", 0.9554, 0.6149, 0.4527], ["O", 0.8329, 0.1512, 0.7184], ["O", 0.562, 0.8309, 0.7584], ["Be", 0.7391, 0.5383, 0.7103], ["O", 0.6565, 0.3463, 0.5196], ["Ti", 0.6049, 0.0596, 0.4272], ["Be", 0.5252, 0.5702, 0.3529], ["Ti", 0.7412, 0.8645, 0.6165], ["Ti", 0.6509, 0.9945, 0.706], ["O", 0.9083, 0.0426, 0.6002], ["O", 0.7318, 0.3697, 0.3206], ["Be", 0.7197, 0.3578, 0.6593], ["Be", 0.2976, 0.2904, 0.4778], ["Ti", 0.7139, 0.543, 0.2978], ["O", 0.0851, 0.2948, 0.69], ["O", 0.9054, 0.5369, 0.5673], ["O", 0.2055, 0.4012, 0.3047], ["O", 0.906, 0.0597, 0.3922], ["O", 0.8737, 0.9258, 0.7866], ["Ti", 0.3841, 0.1691, 0.6067], ["Be", 0.4916, 0.1299, 0.3529], ["Ti", 0.4963, 0.4777, 0.8256], ["O", 0.2814, 0.7141, 0.5702], ["Ti", 0.8303, 0.4341, 0.3836], ["O", 0.3622, 0.2463, 0.6938], ["O", 0.6255, 0.5983, 0.7175], ["O", 0.4172, 0.8995, 0.4326], ["O", 0.8592, 0.7842, 0.6188], ["O", 0.9854, 0.4386, 0.7469], ["O", 0.7638, 0.2948, 0.8284], ["O", 0.6737, 0.593, 0.5198], ["Be", 0.9333, 0.3198, 0.6981], ["O", 0.3284, 0.0203, 0.3631], ["O", 0.1094, 0.4393, 0.5939], ["O", 0.4703, 0.3764, 0.5878], ["O", 0.6324, 0.8702, 0.4132], ["O", 0.6348, 0.9661, 0.633], ["O", 0.9015, 0.2278, 0.3081], ["Ti", 0.5332, 0.5161, 0.6417], ["Be", 0.1752, 0.4012, 0.6406], ["O", 0.9045, 0.6358, 0.7131], ["O", 0.1665, 0.6973, 0.7688], ["Ti", 0.6169, 0.2505, 0.7824], ["O", 0.2408, 0.3834, 0.5076], ["Ti", 0.3518, 0.8551, 0.7606], ["Be", 0.0723, 0.5601, 0.4447], ["O", 0.4622, 0.6649, 0.5032], ["O", 0.5775, 0.6709, 0.6043], ["O", 0.3044, 0.0046, 0.6536], ["Be", 0.0931, 0.3288, 0.4765], ["O", 0.4335, 0.0972, 0.5492], ["O", 0.1974, 0.1422, 0.4508], ["O", 0.5119, 0.4497, 0.3182], ["O", 0.8982, 0.6245, 0.345], ["O", 0.1519, 0.1556, 0.7603], ["O", 0.747, 0.9283, 0.2986], ["O", 0.2753, 0.9717, 0.7673], ["O", 0.5967, 0.0613, 0.3449], ["O", 0.1306, 0.342, 0.4098], ["Ti", 0.6281, 0.1879, 0.5573], ["Ti", 0.0994, 0.7106, 0.3168], ["O", 0.3342, 0.4609, 0.6607], ["Be", 0.037, 0.6056, 0.7264], ["O", 0.0493, 0.9984, 0.6824], ["O", 0.9718, 0.1623, 0.4886], ["H", 0.0472, 0.5286, 0.2293], ["H", 0.9663, 0.6097, 0.2174], ["H", 0.8201, 0.7728, 0.2528], ["H", 0.3132, 0.2939, 0.2076], ["H", 0.4182, 0.756, 0.8548], ["H", 0.0779, 0.2286, 0.8261], ["H", 0.9061, 0.9421, 0.8246], ["H", 0.3629, 0.3949, 0.9149]]}, "structure_after_r2scan": {"lattice_angstrom": [[10.97, 0.0, 0.0], [-5.485, 9.5, 0.0], [0.0, 0.0, 23.971]], "sites_fractional": [["W", 0.1185, 0.6816, 0.0613], ["S", 0.7851, 0.348, 0.9961], ["S", 0.7852, 0.3484, 0.1272], ["W", 0.2853, 0.015, 0.0618], ["S", 0.9515, 0.6815, 0.996], ["S", 0.9519, 0.6816, 0.1266], ["W", 0.1159, 0.1791, 0.0622], ["S", 0.7855, 0.8483, 0.9958], ["S", 0.7841, 0.8476, 0.1268], ["W", 0.2854, 0.5165, 0.0613], ["S", 0.9515, 0.1812, 0.9961], ["S", 0.9498, 0.1806, 0.1275], ["W", 0.4517, 0.848, 0.061], ["S", 0.118, 0.5148, 0.996], ["S", 0.1185, 0.5151, 0.1269], ["W", 0.4534, 0.3484, 0.0616], ["S", 0.1183, 0.0147, 0.9964], ["S", 0.1182, 0.0139, 0.1277], ["W", 0.6181, 0.6811, 0.0609], ["S", 0.2823, 0.3455, 0.9979], ["S", 0.2849, 0.3492, 0.1257], ["W", 0.7844, 0.0145, 0.0613], ["S", 0.4515, 0.6816, 0.9953], ["S", 0.4525, 0.6821, 0.1268], ["W", 0.6187, 0.1813, 0.0617], ["S", 0.2848, 0.8486, 0.9959], ["S", 0.2855, 0.848, 0.127], ["W", 0.7848, 0.5146, 0.0616], ["S", 0.4522, 0.1814, 0.9962], ["S", 0.4526, 0.1816, 0.1274], ["W", 0.9517, 0.8482, 0.0617], ["S", 0.6193, 0.5144, 0.9958], ["S", 0.6187, 0.5162, 0.1269], ["W", 0.9514, 0.3479, 0.0616], ["S", 0.6184, 0.0151, 0.9957], ["S", 0.6175, 0.0134, 0.1266], ["O", 0.3638, 0.4516, 0.7807], ["O", 0.716, 0.4475, 0.4312], ["O", 0.7857, 0.9067, 0.6991], ["Ti", 0.0303, 0.021, 0.4509], ["Ti", 0.6915, 0.7644, 0.7606], ["Ti", 0.256, 0.7955, 0.6274], ["O", 0.6984, 0.3745, 0.7273], ["O", 0.6049, 0.2243, 0.6299], ["O", 0.1037, 0.8216, 0.5998], ["O", 0.0619, 0.4475, 0.4938], ["O", 0.2537, 0.6311, 0.4446], ["O", 0.3823, 0.8262, 0.6893], ["Be", 0.2267, 0.2711, 0.2923], ["Ti", 0.4493, 0.7308, 0.4392], ["Ti", 0.9394, 0.6541, 0.6333], ["O", 0.7247, 0.5065, 0.6432], ["O", 0.3547, 0.7646, 0.8389], ["Be", 0.5662, 0.3172, 0.445], ["Be", 0.2972, 0.8936, 0.402], ["O", 0.6845, 0.1652, 0.2384], ["Ti", 0.0516, 0.9636, 0.5904], ["Ti", 0.9649, 0.3639, 0.8148], ["Ti", 0.2745, 0.0549, 0.2989], ["O", 0.4798, 0.1889, 0.2934], ["O", 0.1108, 0.6479, 0.6621], ["Ti", 0.2362, 0.5396, 0.5305], ["Ti", 0.2788, 0.3338, 0.7237], ["Be", 0.9528, 0.3993, 0.5932], ["O", 0.9984, 0.2094, 0.8096], ["O", 0.694, 0.6757, 0.349], ["O", 0.006, 0.9306, 0.5178], ["O", 0.0936, 0.5062, 0.8539], ["Ti", 0.7361, 0.0868, 0.2904], ["Ti", 0.9613, 0.2404, 0.3814], ["Be", 0.6185, 0.7009, 0.5338], ["Be", 0.2011, 0.6429, 0.8255], ["O", 0.5456, 0.18, 0.4176], ["O", 0.1659, 0.8708, 0.2755], ["O", 0.7262, 0.871, 0.5394], ["O", 0.2395, 0.6618, 0.317], ["O", 0.9318, 0.8444, 0.4084], ["O", 0.034, 0.4808, 0.3809], ["Ti", 0.9772, 0.0802, 0.7295], ["Ti", 0.2299, 0.5116, 0.36], ["O", 0.6632, 0.0632, 0.5018], ["O", 0.5664, 0.0697, 0.753], ["O", 0.5282, 0.3236, 0.8187], ["O", 0.8821, 0.3758, 0.6525], ["Be", 0.5562, 0.4209, 0.5287], ["O", 0.4649, 0.3499, 0.4761], ["Ti", 0.8147, 0.5379, 0.5053], ["O", 0.2185, 0.1301, 0.587], ["O", 0.8102, 0.6823, 0.2457], ["O", 0.6531, 0.6598, 0.8247], ["O", 0.8129, 0.2484, 0.4145], ["O", 0.1712, 0.1275, 0.3205], ["O", 0.1421, 0.7863, 0.3889], ["Ti", 0.7787, 0.8662, 0.3688], ["O", 0.3311, 0.2739, 0.2447], ["Be", 0.4874, 0.3363, 0.2717], ["O", 0.6358, 0.4047, 0.2398], ["Ti", 0.2415, 0.0558, 0.7157], ["Be", 0.6476, 0.275, 0.2648], ["Be", 0.9785, 0.7283, 0.4041], ["O", 0.4313, 0.4748, 0.8942], ["Ti", 0.8385, 0.0836, 0.5374], ["O", 0.8412, 0.2409, 0.5649], ["O", 0.9981, 0.5753, 0.2474], ["O", 0.4261, 0.5992, 0.3805], ["O", 0.9652, 0.6122, 0.4534], ["O", 0.8452, 0.1524, 0.718], ["O", 0.5704, 0.8309, 0.7585], ["Be", 0.7514, 0.5398, 0.7105], ["O", 0.6707, 0.3502, 0.5251], ["Ti", 0.6127, 0.058, 0.4277], ["Be", 0.5349, 0.5689, 0.3528], ["Ti", 0.7529, 0.8649, 0.617], ["Ti", 0.6612, 0.9952, 0.7061], ["O", 0.9194, 0.0424, 0.6003], ["O", 0.7414, 0.3686, 0.3215], ["Be", 0.7302, 0.3579, 0.66], ["Be", 0.3072, 0.2885, 0.479], ["Ti", 0.7237, 0.5423, 0.2988], ["O", 0.0986, 0.2935, 0.6908], ["O", 0.9204, 0.5403, 0.5679], ["O", 0.2151, 0.3997, 0.3052], ["O", 0.9187, 0.0579, 0.3926], ["O", 0.8827, 0.9229, 0.7874], ["Ti", 0.3955, 0.1677, 0.6082], ["Be", 0.5017, 0.1268, 0.3515], ["Ti", 0.5071, 0.4774, 0.8276], ["O", 0.2903, 0.7133, 0.5697], ["Ti", 0.8402, 0.4311, 0.3848], ["O", 0.3746, 0.2451, 0.6942], ["O", 0.6386, 0.6007, 0.7172], ["O", 0.4258, 0.897, 0.4322], ["O", 0.8704, 0.7847, 0.6197], ["O", 0.996, 0.4384, 0.7463], ["O", 0.7767, 0.296, 0.8287], ["O", 0.6847, 0.5928, 0.5203], ["Be", 0.9416, 0.3193, 0.6982], ["O", 0.3397, 0.0158, 0.3617], ["O", 0.1211, 0.4387, 0.5947], ["O", 0.482, 0.3764, 0.5885], ["O", 0.6426, 0.8704, 0.4138], ["O", 0.6471, 0.9683, 0.6327], ["O", 0.9116, 0.2272, 0.3092], ["Ti", 0.5446, 0.5158, 0.6419], ["Be", 0.1874, 0.4001, 0.6415], ["O", 0.9171, 0.6365, 0.7134], ["O", 0.1798, 0.6946, 0.7682], ["Ti", 0.629, 0.252, 0.7831], ["O", 0.2507, 0.382, 0.5079], ["Ti", 0.3647, 0.852, 0.7611], ["Be", 0.0816, 0.5571, 0.4453], ["O", 0.4719, 0.6639, 0.5038], ["O", 0.5889, 0.6716, 0.6047], ["O", 0.3141, 0.0043, 0.6542], ["Be", 0.1032, 0.3279, 0.477], ["O", 0.4449, 0.0962, 0.5503], ["O", 0.2081, 0.1411, 0.4511], ["O", 0.5222, 0.4459, 0.3198], ["O", 0.9076, 0.623, 0.3465], ["O", 0.1676, 0.1557, 0.762], ["O", 0.7592, 0.9275, 0.2998], ["O", 0.2887, 0.9693, 0.7675], ["O", 0.6072, 0.06, 0.3451], ["O", 0.1412, 0.3412, 0.4103], ["Ti", 0.6398, 0.188, 0.5589], ["Ti", 0.1069, 0.7102, 0.3168], ["O", 0.3467, 0.4601, 0.661], ["Be", 0.0487, 0.6053, 0.7262], ["O", 0.0603, 0.0014, 0.6836], ["O", 0.982, 0.1617, 0.4886], ["H", 0.0449, 0.5378, 0.2248], ["H", 0.9556, 0.6147, 0.2227], ["H", 0.8208, 0.7738, 0.2535], ["H", 0.3258, 0.3101, 0.2085], ["H", 0.4251, 0.7538, 0.8583], ["H", 0.0847, 0.2205, 0.825], ["H", 0.9143, 0.9329, 0.8255], ["H", 0.3468, 0.3978, 0.9101]]}, "definitions": "The barrier for holes is the channel's valence edge less the insulator's, and that for electrons is the insulator's conduction edge less the channel's. By our own rule, the glass's valence edge passes over one filled level for every 20 anions, which in oxides usually puts it 0.2 to 0.7 eV under the highest, and with nitrogen can put it further. Its conduction edge passes over up to as many empty levels that are spread over fewer than ten atoms.", "run_times": ["r²SCAN and HSE06 on the channel in our DFT code, 2 runs (3 to 12 atoms): 22 to 28 s each on 16 vCPUs (AMD EPYC, Intel Xeon).", "melt, quench and vibrations of the glass with PET-MAD, 6 runs (117 atoms): 2,431 to 4,009 s each on 4 vCPUs (AMD EPYC).", "r²SCAN relaxation of the glass in our DFT code, 6 runs (117 atoms): 171 to 417 s each on 16 vCPUs (AMD EPYC).", "levels of the glass in our DFT code, once with HSE06 and twice with dielectric-dependent PBE0, 6 runs (117 atoms): 434 to 1,098 s each on 16 vCPUs (AMD EPYC, Intel Xeon).", "melt and quench of the film with PET-MAD, 16 runs (142 atoms): 2,211 to 3,028 s each on 4 vCPUs (AMD EPYC).", "relaxation of the sheet on the film with PET-MAD and D3, 16 runs (178 atoms): 366 to 1,260 s each on 4 vCPUs (AMD EPYC, Intel Xeon).", "r²SCAN+rVV10 relaxation of the stack in our DFT code, 16 runs (178 atoms): 61 to 103 s each on 16 vCPUs (AMD EPYC, Intel Xeon)."]}